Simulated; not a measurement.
{"formula": "NaAcS2", "space_group": "I4_1/amd", "property": "lattice thermal conductivity", "of": {"temperature_K": 300}, "method": {"name": "the phonons' Boltzmann equation with three-phonon, four-phonon and isotope scattering, and wave-like tunnelling between branches, on forces from r²SCAN+rVV10", "program": "The DFT code, phono3py 4.13 and FourPhonon 1.3, with our own scripts for the force constants", "known_error": "In our test of r²SCAN near 300 K on 7 crystals with such strongly damped phonons, it was typically a factor of 1.4 from the measured value, and mostly too low."}, "notes": ["The crystal is taken as perfectly ordered, and any mixing of its elements on one kind of site, as in a solid solution, would usually lower the conductivity, and greatly if their masses differ widely.", "The conductivity is a mean over directions, for the perfect lattice as it is at 0 K, whether or not that survives to this temperature.", "The force constants were fitted to the forces in 90 randomly displaced supercells, with Born charges found by perturbation theory with r²SCAN.", "The strongest bonds set the cubic forces' share, which says little of a loosely held atom.", "The carriers' medians are weighted by the heat that each mode carries, and that of the free path needn't be the product of the other two. These medians follow whichever modes still carry the heat, so more scattering can raise them.", "Branches are counted from the lowest at each wavevector.", "The phonons' mesh has 1,210 wavevectors, and a listed mode's share of the heat is that of all its equivalent wavevectors together. The modes nearest Γ also stand for the longer waves that the mesh misses, so their shares, and those of the lowest frequencies, depend on the mesh. The four-phonon rates are sampled at random, so the lifetime and share of a mode that is scattered mostly that way can be far off.", "Tunnelling between branches is in the conductivity, and is left out of the shares of the heat and of the medians.", "Ac is taken as one isotope, and the defects that radioactive decay leaves in a real crystal, which lower its conductivity, are left out.", "Wavevectors q are in the reciprocal axes of the conventional cell.", "The vibrations are calculated without spin–orbit coupling, which can shift them with such heavy atoms.", "The remaining notes are on the crystal's structure and ground state.", "The gap in r²SCAN+rVV10 is typically 20 to 30% too narrow, by our tests."], "caution": "Some of these results are doubtful; see the notes after them.", "structure": {"origin_choice": 2, "cell": {"a": 5.947, "c": 12.325}, "sites": [["Na", "4a", 0, 0.75, 0.125], ["Ac", "4b", 0, 0.25, 0.375], ["S", "8e", 0, 0.25, 0.133]], "relaxed_in": "r²SCAN+rVV10", "starting_structure": "a calculated one, made by putting other elements into a structure from the Materials Project or the Crystallography Open Database and relaxing it with the learned potential PET-OMat"}, "values": {"conductivity_W_per_m_K": 2.1, "conductivity_by_axis_W_per_m_K": {"a": 2.4, "b": 2.4, "c": 1.5}, "isotopically_pure_conductivity_W_per_m_K": 2.1, "conductivity_in_100_nm_grains_W_per_m_K": 1.3, "conductivity_by_axis_within_one_100_nm_grain_W_per_m_K": {"a": 1.6, "b": 1.6, "c": 0.76}, "frequency_below_which_heat_is_carried_in_100_nm_grains_cm-1": {"50%": 47, "90%": 185}, "percent_of_heat_by_the_lowest_three_branches_in_100_nm_grains": 64, "lattice_thermal_diffusivity_mm2_per_s": 1.5, "isochoric_heat_capacity_MJ_per_m3_K": 1.44, "heat_carriers": {"median_free_path_nm": 48, "median_speed_km_per_s": 1.9, "median_lifetime_ps": 17, "percent_of_heat_capacity_that_carries_half_the_heat": 0.41}, "frequency_below_which_heat_is_carried_cm-1": {"50%": 30, "90%": 129}, "percent_of_heat_by_frequency_cm-1": {"0 to 20": 31, "20 to 40": 32, "40 to 60": 14, "60 to 80": 6, "80 to 100": 2, "100 to 120": 4, "120 to 140": 4, "140 to 160": 1, "160 to 180": 0, "180 to 200": 2, "over 200": 5}, "percent_of_heat_by_branch": {"1": 40, "2": 24, "3": 15, "4": 3, "5": 2, "6": 1, "7 to 24": 16}, "modes_that_carry_the_most_heat": [{"branch": 1, "at": "q = (1/11, 0, 1/5)", "equivalent_wavevectors": 8, "frequency_cm-1": 15, "speed_km_per_s": 1.9, "lifetime_ps": 200, "percent_of_heat": 7.8}, {"branch": 1, "at": "q = (1/11, 0, 0)", "equivalent_wavevectors": 4, "frequency_cm-1": 10, "speed_km_per_s": 2.0, "lifetime_ps": 320, "percent_of_heat": 7.1}, {"branch": 2, "at": "q = (1/11, 0, 0)", "equivalent_wavevectors": 4, "frequency_cm-1": 11, "speed_km_per_s": 2.0, "lifetime_ps": 240, "percent_of_heat": 5.8}, {"branch": 2, "at": "q = (0, 0, 1/5)", "equivalent_wavevectors": 2, "frequency_cm-1": 11, "speed_km_per_s": 1.9, "lifetime_ps": 300, "percent_of_heat": 3.4}, {"branch": 1, "at": "q = (0, 0, 1/5)", "equivalent_wavevectors": 2, "frequency_cm-1": 11, "speed_km_per_s": 1.9, "lifetime_ps": 300, "percent_of_heat": 3.4}, {"branch": 1, "at": "q = (1/11, 1/11, 0)", "equivalent_wavevectors": 4, "frequency_cm-1": 14, "speed_km_per_s": 2.0, "lifetime_ps": 150, "percent_of_heat": 2.8}, {"branch": 3, "at": "q = (1/11, 1/11, 1/5)", "equivalent_wavevectors": 8, "frequency_cm-1": 35, "speed_km_per_s": 3.9, "lifetime_ps": 17, "percent_of_heat": 2.4}, {"branch": 3, "at": "q = (1/11, 0, 0)", "equivalent_wavevectors": 4, "frequency_cm-1": 26, "speed_km_per_s": 4.8, "lifetime_ps": 17, "percent_of_heat": 2.2}], "heat_capacity_weighted_anharmonic_linewidth_percent_of_frequency": 6.0, "that_linewidth_without_four_phonon_scattering_percent": 2.2, "cubic_forces_at_classical_thermal_displacements_percent_of_harmonic": 19, "four_phonon_percent_of_heat_carrying_phonons_scattering": 24, "tunnelling_percent_of_conductivity": 7}, "ground_state": {"method": "r²SCAN+rVV10", "program": "dft", "energy_above_hull_meV_per_atom": 0, "magnetic_order": "none"}, "notes_on_the_results": {"notes": ["The conductivity would be 51% higher without four-phonon scattering, and unchanged in the relaxation-time approximation. The rise without four-phonon scattering is more than those collisions' share suggests, partly since it rests on modes with little other scattering, which are sampled coarsely.", "Our own correction for the longest sound waves, which phono3py's mesh samples poorly, gives 15% of the conductivity.", "The grains' walls are taken to scatter every phonon. The conductivity in grains includes 0.15 W/(m K) of tunnelling, which was calculated again with the walls' scattering added to the modes' widths. The values by axis within one grain include tunnelling.", "Tunnelling isn't calculated again for the mean values without four-phonon scattering and with one isotope of each element, but is held at 0.15 W/(m K).", "By the fitted force constants, the lowest optical mode at Γ is 65 cm⁻¹, moving the atoms mostly perpendicular to c, with 89% of its kinetic energy on Ac; and the lowest mode of the waves that double the cell, at the zone-boundary point q = (0, 0, 1), is 35 cm⁻¹, moving the atoms mostly perpendicular to c, with 89% of its kinetic energy on Ac. Under 40 cm⁻¹ the fit can be off by tens of cm⁻¹, and can hide a weak instability. A mode can be low because its atoms are heavy, so these shares needn't show which atom is held most loosely.", "At 300 K its phonons are strongly damped. Heat then also shifts their frequencies, which is left out, and can change the value by a third or more.", "A separate calculation of its harmonic spectrum, by frozen waves, found no imaginary mode at its own wavevectors.", "The remaining notes are on the crystal's structure and ground state.", "Only estimates put some other structures of this formula higher, so one may still be lower. They rest partly on a stored DFT result in the DFT code's r²SCAN, shifted by a fit to the scale of the DFT code's r²SCAN+rVV10, and partly on a structure that a learned potential relaxed, and DFT didn't."]}, "run_times": {"this_property": ["Drawing of randomly displaced supercells: 2 s on 4 vCPUs (Intel Xeon).", "r²SCAN+rVV10 single point, 92 runs: from 15 s (24 atoms, 12 k-points) to 1.9 min (40 atoms, 12 k-points) on 16 vCPUs, summing to 56 min.", "r²SCAN+rVV10 single point, 2 runs (24 atoms, 9 k-points): 33 s each on 4 vCPUs (AMD EPYC).", "r²SCAN DFPT permittivity and Born charges with their ground state (8 atoms, 75 k-points, 144-point k-mesh for the field's response in a reduced basis, 1,600-point k-mesh for the sum of the electric susceptibility): 5.9 min on 4 vCPUs (Intel Xeon 6975P-C).", "phono3py and FourPhonon, phonon Boltzmann transport with three-phonon scattering and randomly sampled four-phonon processes, after a fit of force constants to given forces (8 atoms, 1,210 three-phonon q-points): 2.8 min on 16 vCPUs (AMD EPYC).", "Together these used 16 vCPU-hours."]}}